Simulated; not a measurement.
{"formula": "MgGa9Al2", "space_group": "P4/mmm", "property": "Bader charges", "method": {"name": "r²SCAN, with Bader's analysis of the density", "program": "our DFT code", "known_error": "In our tests on over 100 crystals, our DFT code's and VASP's mean charges of an element differed by 0.01 e in the median, and by about 0.3 e at most, in perchlorates, where our DFT code's match a calculation with all the electrons."}, "notes": ["Sites are numbered by element in the order of the structure's list, and are given only where an element's atoms differ by 0.05 e or more.", "A Bader charge is not an oxidation state: in a salt it's usually smaller, and in an alloy it also counts how the atoms share the space.", "Our own script averages the atoms' charges, and gives any maximum of the density on a bond between two like atoms of a non-metal or metalloid to those atoms.", "Electrons between the atoms, as in an electride, count as an atom's unless the density has a maximum there."], "structure": {"cell": {"a": 4.152, "c": 12.13}, "sites": [["Mg", "1a", 0, 0, 0], ["Ga", "1c", 0.5, 0.5, 0], ["Ga", "2e", 0, 0.5, 0.5], ["Ga", "2h", 0.5, 0.5, 0.3352], ["Ga", "4i", 0, 0.5, 0.1716], ["Al", "2g", 0, 0, 0.3328]], "relaxed_in": "r²SCAN", "starting_structure": "a calculated one from the Alexandria database"}, "values": {"mean_charges_e": {"Mg": 1.57, "Ga": -0.32, "Al": 0.67}, "charges_of_unlike_sites_e": {"Ga1": -0.51, "Ga2": -0.21, "Ga3": -0.18, "Ga4": -0.4}, "mean_basin_volumes_Å3": {"Mg": 6.3, "Ga": 19.4, "Al": 14.1}}, "ground_state": {"method": "r²SCAN", "program": "our DFT code", "energy_above_hull_meV_per_atom": 112, "magnetic_order": "none"}, "run_times": {"this_property": ["Our DFT code, r²SCAN single point with Bader charges (12 atoms, 432 k-points): 23 s on 4 vCPUs (AMD EPYC)."]}}